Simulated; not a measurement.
{"formula": "RhSb3S8", "space_group": "R-3m", "property": "band gap", "method": {"name": "HSE06, without phonons or spin–orbit coupling, but for the values that name the coupling", "program": "dft", "known_error": "In our tests HSE06 closed several narrow gaps, of up to 0.3 eV, and an optical one of 0.75 eV. A zero can also be false where the real crystal has a lower symmetry."}, "notes": ["The calculation keeps the crystal's symmetry, so it could miss a gap that needs orbitals or charges to order, or atoms to pair."], "values": {"band_gap_eV": 0.0, "band_gap_with_spin_orbit_eV": 0.0}, "structure": {"cell": {"a": 7.248, "c": 17.381}, "sites": [["Rh", "3a", 0, 0, 0], ["Sb", "9e", 0.5, 0, 0], ["S", "6c", 0, 0, 0.2437], ["S", "18h", 0.1544, 0.8456, 0.0812]], "relaxed_in": "r²SCAN+rVV10", "starting_structure": "a calculated one from the Alexandria database"}, "ground_state": {"method": "r²SCAN+rVV10", "program": "dft", "energy_above_hull_meV_per_atom": 70, "band_gap_eV": 0.0, "band_gap_with_spin_orbit_eV": 0.0, "magnetic_order": "none"}, "notes_on_the_results": {"notes": ["When HSE06 is made self-consistent with spin–orbit coupling, there is still no gap."]}, "run_times": {"this_property": ["HSE06 single point with band energies (12 atoms, 4×4×4 k-mesh, bands at 3 k-points): 30 s on 16 vCPUs (AMD EPYC).", "HSE06 single point (12 atoms, 4×4×4 k-mesh): 15 s on 16 vCPUs (AMD EPYC).", "r²SCAN+SOC single point with band energies (12 atoms, 5×5×5 k-mesh, with a search for the band edges over many further k-points): 9 s on 16 vCPUs (AMD EPYC).", "HSE06+SOC single point with band energies (12 atoms, 4×4×4 k-mesh, bands at 1 k-point): 2.2 min on 32 vCPUs (AMD EPYC).", "r²SCAN single point, 2 runs (12 atoms): 6 s (50 k-points) and 13 s (7×7×7 k-mesh) on 4 vCPUs (AMD EPYC).", "r²SCAN single point with band energies (12 atoms, 6×6×6 k-mesh, bands at 101 k-points): 12 s on 16 vCPUs (AMD EPYC).", "Together these used 91 vCPU-minutes."]}}